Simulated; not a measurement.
{"material": "amorphous Zr₅₄Si₃₅Hf₁₁ oxide", "nominal_atomic_percent": {"Hf": 3.67, "O": 66.67, "Si": 11.67, "Zr": 18.0}, "how_its_cells_were_made": "The learned potential PET-MAD-S 1.6 cooled 6 melts of about 100 atoms (starting temperature 3700 to 4400 K) at 81 to 96 K/ps, with its pressure corrected to DFT's, to 45% of their starting temperature, and then to 300 K in a few ps. VASP, in r²SCAN+rVV10 without spin, then relaxed each glass's atoms and volume at 0 K. Springs kept the hot anions from pairing. So fast a quench leaves more disorder than a real glass has, and the composition may really crystallise or unmix.", "cell": "Number 2 of 6. One cell's values scatter about the glass's.", "atoms_in_the_cell": {"Hf": 3, "O": 66, "Si": 12, "Zr": 18}, "structure": {"method": "A learned potential's quench, last relaxed in r²SCAN+rVV10 by our DFT code.", "cubic_cell_side_angstrom": 10.89, "positions_angstrom": {"Hf": [[2.07, 4.9, 4.01], [8.66, 1.9, 7.84], [2.22, 8.46, 6.32]], "O": [[9.55, 3.82, 7.87], [6.28, 9.63, 7.42], [3.15, 9.13, 2.33], [2.6, 9.35, 8.15], [1.01, 8.77, 0.07], [5.24, 5.29, 8.35], [7.51, 0.55, 1.3], [9.59, 6.73, 4.12], [4.16, 5.29, 3.98], [2.24, 2.43, 7.69], [10.72, 6.79, 9.59], [8.61, 0.08, 6.92], [1.07, 4.71, 0.01], [10.34, 2.34, 0.43], [4.11, 7.65, 7.24], [4.07, 3.54, 10.33], [8.95, 3.22, 2.54], [2.53, 6.52, 10.09], [0.48, 5.16, 5.42], [0.23, 7.81, 6.08], [8.33, 0.95, 9.54], [0.67, 3.15, 3.1], [3.7, 1.21, 0.93], [7.06, 7.78, 1.89], [9.89, 10.47, 0.41], [8.84, 8.56, 8.09], [9.87, 10.76, 4.71], [5.53, 0.07, 4.65], [5.53, 7.91, 4.44], [3.31, 6.66, 1.81], [7.69, 9.59, 3.45], [4.75, 3.12, 6.65], [3.16, 0.94, 3.76], [9.2, 6.17, 6.62], [6.76, 7.06, 7.32], [7.6, 5.62, 9.82], [3.55, 0.86, 6.24], [3.66, 0.58, 9.02], [6.79, 5.62, 3.62], [2.38, 6.94, 4.78], [10.0, 8.22, 2.08], [10.78, 1.62, 7.86], [5.62, 3.88, 2.05], [2.79, 3.87, 2.2], [1.21, 10.22, 6.31], [8.19, 8.6, 10.66], [5.94, 3.19, 4.32], [7.11, 1.86, 6.3], [7.15, 3.27, 8.54], [7.99, 1.37, 3.82], [0.69, 5.85, 2.68], [10.17, 2.64, 5.53], [0.63, 0.77, 2.07], [5.45, 7.81, 9.37], [3.41, 9.42, 5.03], [8.05, 8.72, 5.71], [10.88, 9.93, 8.49], [1.21, 5.02, 8.21], [9.37, 5.72, 1.54], [5.82, 0.57, 10.19], [5.26, 5.76, 0.23], [2.4, 3.35, 5.38], [7.02, 2.71, 0.26], [1.25, 0.71, 10.33], [4.12, 9.67, 10.63], [6.99, 4.53, 6.21]], "Si": [[3.95, 0.07, 4.86], [5.55, 4.62, 3.5], [3.3, 2.48, 6.46], [7.25, 1.16, 10.68], [5.26, 6.82, 8.01], [7.49, 8.54, 7.25], [10.18, 6.7, 2.55], [10.36, 6.42, 5.58], [1.09, 5.79, 9.62], [0.04, 0.83, 0.51], [6.22, 3.16, 5.96], [4.23, 0.45, 10.55]], "Zr": [[1.55, 0.43, 8.34], [0.51, 3.5, 7.03], [8.45, 9.49, 1.63], [5.91, 4.1, 9.96], [2.36, 1.84, 2.28], [6.8, 7.06, 0.01], [2.76, 8.31, 0.58], [3.78, 7.7, 3.56], [10.15, 8.72, 9.88], [8.0, 5.12, 7.8], [7.15, 2.5, 2.38], [4.54, 9.53, 8.5], [3.3, 4.98, 0.55], [10.15, 9.74, 6.5], [7.32, 7.54, 3.95], [10.57, 4.06, 1.49], [10.04, 1.73, 3.88], [7.48, 10.85, 5.15]]}}, "density": {"method": "The volume that VASP's r²SCAN+rVV10 gave after the learned potential's quench.", "known_error": "It was 4% from the measured density (root mean square) in 45 oxide glasses and dense films.", "g_per_cm3": 4.59}, "thermal_conductivity": {"method": "Calculated by the harmonic theory of Allen and Feldman, in r²SCAN+rVV10 without spin, by our plane-wave PAW DFT code. That relaxed the cell's atoms again at its volume, to 0.003 eV/Å, and found its force constants by perturbation theory, at 500 eV and Γ. They were interpolated to 4×4×4 wavevectors, with the long-ranged forces of the Born charges. A mode's diffusivity sums its couplings to the others by the heat flux, and we gave that sum's delta function a Gaussian's standard deviation of 1.2 meV, which is four spacings of the lower half of the modes. The modes have Bose–Einstein statistics, and the structure is frozen at every temperature. Anharmonicity, the long free paths of sound waves, any electrons' heat and a film's interfaces are left out.", "known_error": "It usually reads low, and it failed its check on films. For about 55 bulk oxide glasses at room temperature, it gave a median 0.8 of the measured value, and 0.65 to 1.1 for eight in ten. About a quarter of those were measured as diffusivities, which we multiplied by our own heat capacities. For 19 oxide and nitride films the median was 0.8 too, but that range was 0.5 to 1.6, and it predicted the changes between one laboratory's films no better than assuming none. In–Zn and In–Ga–Zn oxides read 0.45 to 0.75, and no oxide of Hf or Zr could be checked. Other temperatures are nearly unchecked, and the cold values can be much lower still, as Si₃N₄'s was at 100 K.", "at_300_k_w_per_m_k": 0.788, "along_x_y_and_z_at_300_k_w_per_m_k": [0.827, 0.803, 0.734], "by_temperature_w_per_m_k": {"100 K": 0.399, "150 K": 0.549, "200 K": 0.656, "250 K": 0.732, "300 K": 0.788, "400 K": 0.861, "500 K": 0.904, "600 K": 0.931}}, "dielectric_response": {"method": "Perturbation theory in r²SCAN+rVV10 by our DFT code, on a shifted 2×2×2 mesh, with the ions' part from the harmonic modes at Γ. One soft mode can dominate that part in a cell.", "known_error": "These weren't themselves checked against measurements. In 356 oxide cells both constants were a median 2% above those of a method in VASP, whose static constant erred by about 25% against measured oxides. That one was 1.6 to 1.8 times too high for five of nine films with much La or Zr, and only 0.4 to 0.6 of the four highest measured constants, those of Nb₂O₅, SrTa₂O₆, LaLuO₃ and a bismuth borate.", "electronic_dielectric_constant": 3.64, "static_dielectric_constant": 12.3, "mean_born_charges_e": {"Hf": 4.91, "O": -2.19, "Si": 3.54, "Zr": 4.86}}, "run_times": ["r²SCAN+rVV10 relaxation, perturbation theory with a field and Allen–Feldman sums in our DFT code (99 atoms): 519 s on 16 vCPUs (AMD EPYC)."]}